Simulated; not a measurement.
{"formula": "RhSnS", "space_group": "P2_1/c", "property": "surface energy and band edges", "of": {"face": "(0 1 0)", "termination": "SnS, with Rh at 0.74 Å beneath it as cut"}, "method": {"name": "r²SCAN on a slab, with HSE06 for the band edges that are marked so", "program": "dft", "known_error": "In our tests on ten faces, ionisation energies were on average 0.4 eV off in HSE06 and 0.8 in r²SCAN, and up to 1.1 and 1.7 too low (MgO), and seven faces' affinities 0.3 and 0.4 eV off on average, and up to 0.9 and 1.2; the surface energy is untested."}, "notes": ["The band edges given are the crystal's own.", "The surface stress is rough: in our test on one face of a metal, it went from 0.8 to 1.9 N/m with the mesh and the thickness.", "The slab is bare and stoichiometric. A learned potential (PET-OMat) chose its cut and starting positions, from which r²SCAN relaxed it, with its middle held. A reconstruction may have been missed.", "The values leave out spin–orbit coupling."], "caution": "Some of these results are doubtful; see the notes after them.", "structure": {"cell": {"a": 6.234, "b": 6.208, "c": 6.264, "beta": 111.93}, "sites": [["Rh", "4e", 0.2024, 0.0128, 0.1945], ["Sn", "4e", 0.3516, 0.6319, 0.1272], ["S", "4e", 0.1499, 0.1313, 0.8186]], "relaxed_in": "r²SCAN", "starting_structure": "a calculated one from the Alexandria database", "slab": {"atoms": 36, "thickness_A": 18.6, "surface_cell": {"a": 6.23, "b": 6.26, "gamma": 111.9}}}, "values": {"surface_energy_J_per_m2": 1.11, "ionisation_energy_eV": 4.98, "electron_affinity_eV": 4.72, "ionisation_energy_hse06_eV": 5.09, "electron_affinity_hse06_eV": 4.54, "work_function_eV": 4.68, "gap_at_face_eV": 0.0, "tensile_surface_stress_averaged_over_directions_N_per_m": -0.1, "outer_atoms_move_out_from_slab_middle_A": {"S": -0.07, "Sn": 0.07}}, "ground_state": {"method": "r²SCAN", "program": "dft", "energy_above_hull_meV_per_atom": 0, "magnetic_order": "none"}, "notes_on_the_results": {"notes": ["The face has states of its own at the Fermi level. Moments or a larger reconstruction could open a gap and lower the energy.", "The band edges in HSE06 rest on its gap for the crystal, of 0.55 eV. In our tests on eight semiconductors of Ru or Ir, HSE06's gaps were 0.3 eV wider than measured on average, and r²SCAN's were the nearer in six.", "HSE06 was run on a mesh that is coarse for a slab with no gap, so its band edges are less sure.", "The cut breaks 5.5 Rh–S (2.41 Å) and 5.5 Rh–Sn (2.63 Å) bonds per nm², besides 5.5 Sn–S (3.34 Å) contacts, for the two new faces together.", "The remaining notes are on the crystal's structure and ground state.", "In r²SCAN, a gap as narrow as this crystal's is often half the real one, or less."]}, "run_times": {"this_property": ["The learned potential PET-OMat, first guess at the structure, which DFT may not use (12 atoms): 9 s on 4 vCPUs (AMD EPYC).", "The learned potential PET-OMat, screening and relaxations of candidate slabs, 3 runs (at most 128 atoms): from 33 s (1 face) to 5.7 min (14 faces) on 16 vCPUs, summing to 6.9 min.", "r²SCAN relaxation in a fixed cell (24 atoms, 16 k-points, cell with vacuum, 6 steps): 22 s on 16 vCPUs (AMD EPYC).", "r²SCAN relaxation in a fixed cell (24 atoms, 36 k-points, cell with vacuum, 4 steps): 4 s on one H100 GPU.", "r²SCAN single point (24 atoms, 81 k-points, cell with vacuum): 4 s on one H100 GPU.", "r²SCAN single point, 2 runs (12 atoms, 972 k-points): 23 s each on 16 vCPUs (AMD EPYC).", "r²SCAN single point (12 atoms, 150 k-points): 22 s on 4 vCPUs (Intel Xeon Platinum 8259CL).", "r²SCAN relaxation in a fixed cell, 6 runs (cell with vacuum): from 16 s (24 atoms, 16 k-points, 6 steps) to 87 s (36 atoms, 36 k-points, 6 steps) on 16 vCPUs, summing to 5.2 min.", "r²SCAN single point, 6 runs (cell with vacuum): from 17 s (24 atoms, 81 k-points) to 1.8 min (36 atoms, 81 k-points) on 16 vCPUs, summing to 4.6 min.", "r²SCAN single point, 2 runs (24 atoms, cell with vacuum): 42 s (9 k-points) and 45 s (16 k-points) on 4 vCPUs (Intel Xeon).", "HSE06 single point with band energies (12 atoms, 72 k-points, bands at 7 k-points): 76 s on 16 vCPUs (Intel Xeon).", "HSE06 single point (12 atoms, 72 k-points): 73 s on 16 vCPUs (AMD EPYC).", "HSE06 single point with band energies (12 atoms, 72 k-points, bands at 5 k-points): 52 s on 16 vCPUs (AMD EPYC).", "r²SCAN single point with band energies, 2 runs (12 atoms, bands at 1 k-point): 19 s (72 k-points) and 21 s (90 k-points) on 4 vCPUs (Intel Xeon).", "r²SCAN single point with band energies (36 atoms, 25 k-points, bands at 20 k-points, cell with vacuum): 38 s on 16 vCPUs (AMD EPYC).", "HSE06 single point, 3 runs (24 atoms, cell with vacuum): from 86 s to 2.0 min (both of those: 16 k-points) on 16 vCPUs (Intel Xeon), summing to 5.0 min.", "Together these used 7.3 vCPU-hours and 7 s of an H100.", "These runs were for 3 cuts of its faces together."]}}